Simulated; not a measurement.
{"formula": "La2B3Cl", "space_group": "P-6m2", "property": "plasma frequency and Fermi velocity", "method": {"name": "r²SCAN", "program": "The DFT code and BoltzTraP2 26.3.1", "known_error": "In our tests on 28 metals, its plasma frequencies missed the measured ones by 13% in the median and were mostly too high, most of all in the magnets Fe and FeSn, at 1.7 and 2.6 times the measured."}, "notes": ["BoltzTraP2 interpolated the bands from 441 irreducible k-points. The sums over the Fermi surface are at 300 K, without spin–orbit coupling. The plasma frequency is Drude's, unscreened. All electrons are taken to have one mean free path λ, which isn't calculated. Correlations that make electrons heavier are left out."], "structure": {"cell": {"a": 7.814, "c": 8.24}, "sites": [["La", "2g", 0, 0, 0.2405], ["La", "6n", 0.5005, 0.4995, 0.2266], ["B", "3j", 0.1394, 0.8606, 0], ["B", "3j", 0.2628, 0.7372, 0], ["B", "3j", 0.7372, 0.2628, 0], ["B", "3j", 0.861, 0.139, 0], ["Cl", "1d", "1/3", "2/3", 0.5], ["Cl", "3k", 0.8307, 0.1693, 0.5]], "relaxed_in": "r²SCAN", "starting_structure": "a calculated one from the Materials Project"}, "values": {"plasma_frequency_eV": 1.65, "rms_fermi_velocity_1e5_m_per_s": 2.04, "resistivity_times_mean_free_path_1e-16_ohm_m2": 42.6, "lowest_plasma_frequency_eV": 1.63, "highest_plasma_frequency_eV": 1.68, "resistivity_times_mean_free_path_along_best_axis_1e-16_ohm_m2": 33.7, "resistivity_times_mean_free_path_along_worst_axis_1e-16_ohm_m2": 49.1}, "ground_state": {"method": "r²SCAN", "program": "dft", "energy_above_hull_meV_per_atom": 0, "magnetic_order": "none"}, "notes_on_the_results": {"notes": ["The plasma frequency is 1.63 eV in the ab plane and 1.68 along c, with a root mean square of 1.65. On their own k-mesh, these sums have 0.45 states per eV and atom at the Fermi level.", "The resistivity times λ is 49.1 × 10⁻¹⁶ Ω m² in the ab plane and 33.7 along c, with a harmonic mean of 42.6.", "The remaining notes are on the crystal's structure and ground state.", "The crystal's relaxation began in space group P-6 with 24 atoms in the primitive cell, and ended within 0.03 Å of the higher symmetry of space group P-6m2."]}, "run_times": {"this_property": ["r²SCAN single point with band energies, 7 runs (24 atoms, 5×5×5 k-mesh): from 29 s (bands at 32 k-points) to 1.8 min (bands at 320 k-points) on 16 vCPUs (AMD EPYC), summing to 8.8 min.", "BoltzTraP2, band interpolation and Boltzmann transport, 4 runs (24 atoms, 7 bands): from 3 s (70 irreducible k-points) to 4 s (156 irreducible k-points) on 4 vCPUs (Intel Xeon), summing to 14 s.", "Together these used 2.4 vCPU-hours."]}}